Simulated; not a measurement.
{"formula": "Cr2O3", "space_group": "R-3c", "property": "the elastic constants, and the bulk, shear and Young's moduli", "method": {"name": "small strains, starting from the crystal as relaxed in SCAN", "program": "VASP 6.6.1", "run_in": "SCAN", "as_run": ["VASP strained the relaxed crystal, in SCAN."], "in_general": "The cell is strained slightly along each independent direction, its atoms are relaxed, and the elastic constants are read from the stresses, in the ground state's own method and magnetic order. The moduli are Hill's means for a dense polycrystal at 0 K. They say how a perfect crystal gives at first, and nothing of when it yields or breaks. Our DFT code, VASP or ABINIT gives the forces and stresses, and our own scripts fit the constants to them. Outside our DFT code they also relax the atoms, and they correct VASP's stress for its cutoff."}, "notes": ["VASP strained the relaxed crystal, in SCAN."], "structure": {"cell": {"a": 4.94, "c": 13.625}, "sites": [["Cr", "12c", 0, 0, 0.153], ["O", "18e", 0.3075, 0, 0.25]], "relaxed_in": "SCAN", "starting_structure": "a measured one from the Crystallography Open Database"}, "values": {"bulk_modulus_in_GPa": 239, "shear_modulus_in_GPa": 124, "Young's_modulus_in_GPa": 317}, "notes_on_the_results": {"notes": ["Elastic constants in GPa (atoms relaxed under strains of about 1%, x along a and y in the plane of a and b): C₁₁ = 379, C₁₂ = 152, C₁₃ = 181, C₃₃ = 372, C₄₄ = 161, C₁₄ = −21.8.", "A polycrystal, by Hill's mean: bulk modulus 239 GPa, shear modulus 124 GPa, Young's modulus 317 GPa, Poisson's ratio 0.28."]}, "run_times": {"this_calculation": ["The learned potential PET-OMat, finite-difference Hessian to precondition DFT's relaxation, 5 runs (10 atoms): 11 to 12 s each on 4 vCPUs (AMD EPYC), summing to 57 s.", "VASP, SCAN relaxation in a fixed cell for the elastic constants, 5 runs (10 atoms, 6×6×6 k-mesh, spin-polarised): from 8.8 min (2 steps) to 38 min (3 steps) on 16 vCPUs, summing to 1.9 h.", "Together these used 30 vCPU-hours."]}}